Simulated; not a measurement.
{"formula": "YFe2In", "space_group": "Pmma", "property": "band gap", "method": {"name": "HSE06, without phonons or spin–orbit coupling", "program": "dft", "known_error": "In our tests HSE06 closed several narrow gaps, of up to 0.3 eV, and an optical one of 0.75 eV. A zero can also be false where the real crystal has a lower symmetry."}, "notes": ["The remaining notes are on the crystal's structure and ground state.", "r²SCAN puts the magnetic metals Cr, Fe and Co too low in energy beside many of their compounds, so one that has been made can seem unstable, most of all where that element is among its competing phases.", "r²SCAN can give a metal moments that are too large, or that the real one lacks, and can choose the wrong order."], "caution": "The crystal's structure or ground state is in some doubt; see the notes after the results.", "structure": {"cell": {"a": 5.081, "b": 4.051, "c": 7.317}, "sites": [["Y", "2e", 0.25, 0, 0.2988], ["Fe", "2b", 0, 0.5, 0], ["Fe", "2e", 0.25, 0, 0.9157], ["In", "2f", 0.25, 0.5, 0.6563]], "relaxed_in": "r²SCAN", "starting_structure": "a calculated one from the Open Quantum Materials Database"}, "values": {"band_gap_eV": 0.0}, "ground_state": {"method": "r²SCAN", "program": "dft", "energy_above_hull_meV_per_atom": 82, "band_gap_eV": 0.0, "magnetic_order": "ferromagnetic", "kind_of_order_is_decided_in_this_method": false}, "notes_on_the_results": {"notes": ["Neither spin has a gap at the Fermi level in HSE06.", "The remaining notes are on the crystal's structure and ground state.", "The magnetic order is undecided, since the lowest states are too close to rank with confidence."]}, "run_times": {"this_property": ["HSE06 single point with band energies (8 atoms, 108 k-points, bands at 13 k-points, spin-polarised): 53 s on 16 vCPUs (AMD EPYC).", "HSE06 single point (8 atoms, 108 k-points, spin-polarised): 42 s on 16 vCPUs (AMD EPYC).", "Together these used 25 vCPU-minutes."]}}